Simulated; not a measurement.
{"material": "amorphous Si₀.₇Hf₀.₃O₁.₂₂N₀.₅₂ on Si", "family": "amorphous insulators on silicon, germanium and other cubic channels", "design": {"channel": "Si", "host": "Si", "guest": "Hf", "share": 0.3, "nitrogen": 0.3}, "what": "one cell of amorphous Si₀.₇Hf₀.₃O₁.₂₂N₀.₅₂", "formula": "Hf13N22O53Si30", "method": "Quenched from the melt with the learned potential PET-MAD, which also gave the vibrations, and relaxed with its cell in r²SCAN (our DFT code). The gap with vibrations is from one snapshot, so its difference from the gap at rest is noisy. A gap is at Γ. It passes over one filled level for every 20 anions, and up to as many empty ones that are spread over fewer than ten atoms. The optical permittivity is from r²SCAN in VASP.", "check_against_measurements": {"summary": "This method failed its check, against internal photoemission from one group on 12 channels and photoemission from seven groups on silicon. Between channels, a change in the insulator's conduction edge over the channel's valence edge was 0.68 eV off (root mean square), where 0.5 was allowed and predicting no change gives 0.70. A change of insulator was 0.69 eV off for electrons, against 0.64, and 0.87 for holes, against 0.92. Without silica, both were about twice as far off as predicting no change. Against internal photoemission, the conduction edges of insulators other than silica lay 0.5 eV too low on silicon, on average, and 0.5 eV too high on germanium. Barriers for holes were 0.7 eV too high on average, and Al₂O₃'s and HfO₂'s on silicon 0.9 to 2.3 eV too high. Nine of the alloy channels weren't compared, SiGe among them. The channel's gap, which the barrier for electrons subtracts, is unchecked, as are the density, the permittivity and the bonds.", "properties": {}}, "caveats": ["By our own rule, a cell is partly crystallised if its cations' strongest Bragg peak is over half a perfect crystal's. Glassy ones have 0.15 to 0.4 of it, and some lie between.", "The hybrid's gaps of these glasses can miss those of real films by about 2 eV either way. Silica's is 9.9 eV against a measured 8.9 (Afanas'ev and Stesmans, 2000)."], "quench_ps": 13.8, "partly_crystallised": false, "density_g_cm3": 4.468, "optical_permittivity_zz": 3.106, "gap_ev": {"r2scan": 4.222, "hse06": 5.2, "dielectric_dependent_pbe0": 6.596, "dielectric_dependent_pbe0_with_vibrations": 6.221}, "cations": {"Hf": {"anions_around": 5.615, "median_bond_angstrom": 2.118}, "Si": {"anions_around": 3.967, "median_bond_angstrom": 1.655}}, "largest_force_left_ev_angstrom": 0.045, "structure_from_learned_potential": {"lattice_angstrom": [[11.675, 0.0, 0.0], [0.0, 11.675, 0.0], [0.0, 0.0, 11.675]], "sites_fractional": [["O", 0.4332, 0.7154, 0.0803], ["Hf", 0.3272, 0.6649, 0.9046], ["O", 0.8271, 0.2189, 0.5723], ["O", 0.2143, 0.4225, 0.1334], ["Si", 0.68, 0.4119, 0.3507], ["O", 0.0755, 0.2867, 0.5309], ["Hf", 0.8764, 0.9261, 0.9818], ["O", 0.577, 0.3517, 0.2771], ["O", 0.6416, 0.2019, 0.1162], ["Hf", 0.9512, 0.6514, 0.1063], ["O", 0.1863, 0.5296, 0.8619], ["O", 0.2703, 0.8372, 0.0346], ["N", 0.5123, 0.2806, 0.6346], ["O", 0.8762, 0.0369, 0.4515], ["O", 0.1931, 0.8864, 0.4448], ["N", 0.0674, 0.9466, 0.9873], ["N", 0.1692, 0.7765, 0.6393], ["O", 0.8044, 0.7515, 0.3047], ["Si", 0.9008, 0.7059, 0.5795], ["Si", 0.1379, 0.8207, 0.9934], ["O", 0.8832, 0.1509, 0.2383], ["O", 0.2508, 0.0396, 0.2392], ["O", 0.3319, 0.4016, 0.6926], ["O", 0.7608, 0.5629, 0.8033], ["O", 0.0875, 0.3794, 0.7327], ["Hf", 0.7321, 0.2397, 0.9814], ["Si", 0.1728, 0.3877, 0.2607], ["O", 0.2674, 0.3185, 0.8906], ["Hf", 0.3422, 0.0063, 0.5253], ["Hf", 0.0071, 0.1342, 0.5094], ["O", 0.9588, 0.6451, 0.6892], ["Si", 0.5259, 0.4553, 0.9756], ["N", 0.3267, 0.6376, 0.7147], ["Hf", 0.764, 0.0544, 0.3174], ["Si", 0.0564, 0.4062, 0.5977], ["O", 0.5222, 0.5153, 0.6478], ["N", 0.1134, 0.0219, 0.6137], ["Si", 0.1968, 0.0743, 0.7343], ["O", 0.7736, 0.7507, 0.6267], ["Si", 0.1584, 0.3935, 0.8517], ["N", 0.6695, 0.94, 0.4286], ["N", 0.0811, 0.1509, 0.1124], ["O", 0.1605, 0.7416, 0.8787], ["Si", 0.7538, 0.8088, 0.1869], ["N", 0.3053, 0.6744, 0.4716], ["Si", 0.1925, 0.5753, 0.4466], ["O", 0.4252, 0.9838, 0.3811], ["Si", 0.9072, 0.4046, 0.2344], ["N", 0.712, 0.3679, 0.6964], ["Si", 0.354, 0.0622, 0.1458], ["Si", 0.8008, 0.3557, 0.5779], ["O", 0.4304, 0.1774, 0.1827], ["O", 0.0668, 0.3535, 0.9493], ["O", 0.6374, 0.7124, 0.9487], ["N", 0.9603, 0.8347, 0.5416], ["Si", 0.0965, 0.877, 0.5658], ["Si", 0.9429, 0.402, 0.9777], ["O", 0.7212, 0.9756, 0.9265], ["O", 0.2793, 0.9765, 0.7873], ["N", 0.2947, 0.1576, 0.6546], ["O", 0.1286, 0.1226, 0.8501], ["O", 0.7004, 0.1822, 0.8318], ["Si", 0.592, 0.4004, 0.6134], ["Si", 0.1429, 0.0762, 0.9878], ["O", 0.2251, 0.2563, 0.2646], ["N", 0.8999, 0.55, 0.2407], ["O", 0.5472, 0.0491, 0.7827], ["Si", 0.8172, 0.6179, 0.3426], ["O", 0.2231, 0.468, 0.3609], ["O", 0.5114, 0.0691, 0.5515], ["Si", 0.5611, 0.2185, 0.2279], ["Si", 0.236, 0.7666, 0.3761], ["Si", 0.5536, 0.0262, 0.4224], ["N", 0.606, 0.1326, 0.3343], ["N", 0.4407, 0.5246, 0.8756], ["N", 0.8957, 0.3323, 0.1002], ["O", 0.035, 0.3698, 0.2785], ["O", 0.8044, 0.3558, 0.3147], ["O", 0.6283, 0.7521, 0.1704], ["Hf", 0.3021, 0.2928, 0.0542], ["Si", 0.9392, 0.1851, 0.119], ["O", 0.5631, 0.5452, 0.0774], ["Si", 0.1513, 0.1367, 0.2459], ["Si", 0.7388, 0.4311, 0.8258], ["O", 0.1295, 0.6744, 0.3606], ["N", 0.6473, 0.3927, 0.9291], ["O", 0.4294, 0.9447, 0.1405], ["Si", 0.3754, 0.2724, 0.6661], ["O", 0.873, 0.6225, 0.4696], ["N", 0.2841, 0.1086, 0.0272], ["N", 0.7503, 0.0155, 0.6835], ["O", 0.304, 0.7926, 0.2585], ["O", 0.8732, 0.8216, 0.851], ["O", 0.8746, 0.1233, 0.011], ["N", 0.3893, 0.8608, 0.6047], ["Si", 0.3619, 0.8231, 0.1373], ["Hf", 0.6605, 0.1682, 0.6712], ["Hf", 0.7389, 0.7292, 0.8109], ["Si", 0.3087, 0.7377, 0.6058], ["N", 0.6795, 0.3918, 0.4949], ["O", 0.4521, 0.3575, 0.0412], ["O", 0.9408, 0.5385, 0.9836], ["O", 0.0943, 0.7317, 0.0913], ["N", 0.1294, 0.5275, 0.5668], ["N", 0.8454, 0.7806, 0.0784], ["O", 0.9171, 0.4275, 0.5849], ["Hf", 0.1224, 0.6339, 0.7254], ["Hf", 0.4364, 0.9143, 0.7649], ["O", 0.6176, 0.8495, 0.7664], ["O", 0.854, 0.3599, 0.8771], ["Hf", 0.7891, 0.916, 0.5503], ["Si", 0.4089, 0.5173, 0.7324], ["Si", 0.5727, 0.6821, 0.0647], ["Si", 0.67, 0.9773, 0.7989], ["O", 0.6936, 0.5505, 0.3353], ["O", 0.7586, 0.9471, 0.1861], ["O", 0.422, 0.7914, 0.8704], ["O", 0.0811, 0.1127, 0.3615]]}, "structure_after_r2scan": {"lattice_angstrom": [[11.778, -0.236, -0.156], [-0.236, 11.826, -0.29], [-0.156, -0.29, 11.539]], "sites_fractional": [["O", 0.4392, 0.7214, 0.0823], ["Hf", 0.3252, 0.67, 0.909], ["O", 0.7598, 0.2143, 0.5406], ["O", 0.2173, 0.3848, 0.1427], ["Si", 0.6748, 0.4214, 0.3484], ["O", 0.0762, 0.2711, 0.5271], ["Hf", 0.8793, 0.9336, 0.9797], ["O", 0.5721, 0.3514, 0.2763], ["O", 0.6396, 0.2065, 0.1145], ["Hf", 0.9411, 0.6682, 0.1244], ["O", 0.1879, 0.5314, 0.8612], ["O", 0.2693, 0.8201, 0.0367], ["N", 0.5073, 0.286, 0.6262], ["O", 0.8913, 0.0512, 0.4778], ["O", 0.1976, 0.866, 0.4398], ["N", 0.0732, 0.942, 0.9838], ["N", 0.1717, 0.7626, 0.6349], ["O", 0.8218, 0.7474, 0.2942], ["Si", 0.8989, 0.7118, 0.5819], ["Si", 0.1347, 0.8165, 0.9912], ["O", 0.8912, 0.1655, 0.2445], ["O", 0.2525, 0.0358, 0.2257], ["O", 0.3302, 0.4031, 0.6899], ["O", 0.7589, 0.5694, 0.8041], ["O", 0.0782, 0.3842, 0.7273], ["Hf", 0.7309, 0.2534, 0.9851], ["Si", 0.1703, 0.3668, 0.2708], ["O", 0.2545, 0.319, 0.8832], ["Hf", 0.3447, 0.9945, 0.5269], ["Hf", 0.0474, 0.1094, 0.497], ["O", 0.9587, 0.6472, 0.6859], ["Si", 0.5285, 0.466, 0.9774], ["N", 0.3263, 0.6348, 0.715], ["Hf", 0.7731, 0.084, 0.3434], ["Si", 0.0489, 0.3939, 0.5874], ["O", 0.5222, 0.5187, 0.6558], ["N", 0.1432, 0.0046, 0.6043], ["Si", 0.2106, 0.0706, 0.733], ["O", 0.7763, 0.7603, 0.6275], ["Si", 0.1512, 0.3981, 0.8496], ["N", 0.6783, 0.9598, 0.4395], ["N", 0.0798, 0.1477, 0.107], ["O", 0.1566, 0.737, 0.8743], ["Si", 0.7634, 0.8265, 0.195], ["N", 0.3046, 0.6626, 0.4697], ["Si", 0.1917, 0.5619, 0.4415], ["O", 0.4288, 0.9756, 0.3823], ["Si", 0.9068, 0.407, 0.2405], ["N", 0.7073, 0.3688, 0.6953], ["Si", 0.354, 0.0634, 0.1368], ["Si", 0.7809, 0.3502, 0.5672], ["O", 0.4288, 0.1807, 0.1797], ["O", 0.0612, 0.3674, 0.9481], ["O", 0.6372, 0.7207, 0.9501], ["N", 0.965, 0.8354, 0.5437], ["Si", 0.1059, 0.8612, 0.5617], ["Si", 0.9413, 0.4129, 0.9843], ["O", 0.7216, 0.9734, 0.9312], ["O", 0.2956, 0.984, 0.7886], ["N", 0.2968, 0.1586, 0.6532], ["O", 0.1288, 0.1112, 0.8416], ["O", 0.6944, 0.1903, 0.836], ["Si", 0.588, 0.4067, 0.6131], ["Si", 0.1429, 0.0719, 0.9807], ["O", 0.2032, 0.2386, 0.2998], ["N", 0.9004, 0.5489, 0.2448], ["O", 0.5485, 0.0461, 0.7891], ["Si", 0.8165, 0.6177, 0.3399], ["O", 0.2341, 0.4542, 0.3638], ["O", 0.5132, 0.07, 0.5556], ["Si", 0.5616, 0.2174, 0.2278], ["Si", 0.2409, 0.7482, 0.3707], ["Si", 0.5562, 0.0294, 0.422], ["N", 0.6035, 0.1325, 0.3321], ["N", 0.4395, 0.5326, 0.881], ["N", 0.8989, 0.3353, 0.1016], ["O", 0.0332, 0.3742, 0.2868], ["O", 0.7977, 0.3633, 0.3159], ["O", 0.6347, 0.7725, 0.1755], ["Hf", 0.3094, 0.2886, 0.0399], ["Si", 0.9409, 0.1899, 0.1192], ["O", 0.5695, 0.5592, 0.083], ["Si", 0.1482, 0.1207, 0.239], ["Si", 0.7371, 0.4385, 0.8272], ["O", 0.135, 0.6533, 0.346], ["N", 0.6475, 0.4035, 0.9317], ["O", 0.427, 0.9486, 0.1361], ["Si", 0.3735, 0.2773, 0.6603], ["O", 0.8642, 0.6236, 0.4721], ["N", 0.2844, 0.1078, 0.0184], ["N", 0.7498, 0.0241, 0.6915], ["O", 0.3115, 0.7846, 0.2592], ["O", 0.8712, 0.8249, 0.8484], ["O", 0.8704, 0.1273, 0.0098], ["N", 0.39, 0.8542, 0.604], ["Si", 0.3653, 0.8236, 0.1402], ["Hf", 0.6459, 0.1673, 0.6702], ["Hf", 0.7331, 0.7333, 0.8093], ["Si", 0.3105, 0.7293, 0.6059], ["N", 0.6709, 0.4138, 0.4937], ["O", 0.4543, 0.3661, 0.0365], ["O", 0.9373, 0.5473, 0.0023], ["O", 0.0852, 0.7375, 0.0908], ["N", 0.1195, 0.5158, 0.5556], ["N", 0.8476, 0.8005, 0.0815], ["O", 0.9098, 0.3989, 0.5703], ["Hf", 0.1197, 0.6253, 0.7196], ["Hf", 0.4419, 0.9086, 0.7676], ["O", 0.6169, 0.8508, 0.7627], ["O", 0.8504, 0.3719, 0.8792], ["Hf", 0.7962, 0.9257, 0.5598], ["Si", 0.408, 0.5204, 0.7356], ["Si", 0.5775, 0.694, 0.0685], ["Si", 0.671, 0.981, 0.802], ["O", 0.6898, 0.556, 0.3246], ["O", 0.7758, 0.9605, 0.2209], ["O", 0.4207, 0.7956, 0.8758], ["O", 0.078, 0.0635, 0.3403]]}, "run_times": ["r²SCAN and HSE06 on the channel's crystal in our DFT code (8 atoms): 26 s on 16 vCPUs (Intel Xeon).", "melt, quench and vibrations of the glass with PET-MAD, 6 runs (118 atoms): 1,035 to 2,835 s each on 4 vCPUs (AMD EPYC, Intel Xeon).", "r²SCAN relaxation of the glass in our DFT code, 6 runs (118 atoms): 209 to 656 s each on 16 vCPUs (AMD EPYC, Intel Xeon).", "levels of the glass in our DFT code, once with HSE06 and twice with dielectric-dependent PBE0, 6 runs (118 atoms): 405 to 1,220 s each on 16 vCPUs (AMD EPYC, Intel Xeon).", "melt and quench of the insulator on the channel with PET-MAD, 10 runs (231 atoms): 681 to 1,693 s each on 16 vCPUs (AMD EPYC, Intel Xeon).", "r²SCAN relaxation of the stack in our DFT code, 10 runs (231 atoms): 125 to 315 s each on 16 vCPUs (AMD EPYC, Intel Xeon)."]}